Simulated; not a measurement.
{"formula": "RuC4O4", "space_group": "Ibam", "property": "refractive index and optical absorption", "method": {"name": "r²SCAN+rVV10 by independent particles, moved to HSE06's gap, without excitons, local fields, phonons or spin–orbit coupling", "program": "dft", "known_error": "In our tests on 54 crystals with direct gaps over 1.2 eV, it missed the refractive index measured below the gap by 3% on average, while Abbe numbers were about a quarter too high, and absorption near the edge was often only half the measured."}, "notes": ["Local fields would lower the index and the absorption most for light polarised perpendicular to its chains.", "If this gap lies between the filled and the empty d levels of Ru, excitations within that shell can absorb light far below it.", "The onsets share the error of HSE06's gap. In our tests on 13 compounds of Ru, Rh or Os without moments, to which it gave under 2.3 eV, HSE06's gap was always wider than the measured one, by 0.35 eV on average.", "The remaining notes are on the crystal's structure and ground state.", "The gap in r²SCAN+rVV10 is typically 20 to 30% too narrow, by our tests."], "values": {"refractive_index_at_long_wavelengths": 2.07, "electronic_permittivity": 4.29, "refractive_index_at_589_nm": 2.21, "refractive_index_at_589_nm_by_polarisation": {"along a": 2.19, "along b": 2.19, "along c": 2.25}, "birefringence_at_long_wavelengths": 0.077, "birefringence_at_589_nm": 0.067, "abbe_number": 9.1, "onset_of_direct_absorption_at_1_per_μm_eV": 3.46, "onset_above_band_gap_eV": 0.35, "onset_of_direct_absorption_at_10_per_μm_eV": 3.49, "direct_absorption_at_589_nm_per_μm": 0, "efficiency_of_an_ideal_solar_cell_0.5_μm_thick_by_direct_absorption_percent": 1.4}, "structure": {"cell": {"a": 6.768, "b": 13.975, "c": 5.726}, "sites": [["Ru", "4c", 0, 0, 0], ["C", "8j", 0.1211, 0.1257, 0], ["C", "8j", 0.2578, 0.9403, 0], ["O", "8j", 0.0904, 0.4045, 0], ["O", "8j", 0.1923, 0.1998, 0]], "relaxed_in": "r²SCAN+rVV10", "starting_structure": "a calculated one from the Materials Project"}, "ground_state": {"method": "r²SCAN+rVV10", "program": "dft", "energy_above_hull_meV_per_atom": 230, "magnetic_order": "none"}, "notes_on_the_results": {"notes": ["Every transition is moved up by 0.65 eV, which makes the least direct gap 3.14 eV, as in HSE06. The band gap in HSE06 is 3.11 eV, and without phonons nothing is absorbed between the two.", "The transition across r²SCAN+rVV10's least direct gap, at Γ, is forbidden or nearly so: its Kane energy 2|p|²/m is under 0.01 eV. The first transition at that point whose mean Kane energy is 1 eV or more lies 0.46 eV higher.", "Direct absorption that is under 1 per μm, but can still matter in a thick piece, begins at the least direct gap of 3.14 eV.", "Some polarisation reaches 1 per μm at 3.45 eV, and at 4.34 eV all of them do, a spread of 0.88 eV. By axis, it is first reached at 4.14 eV along a, 4.28 eV along b and 3.45 eV along c.", "Up to 10 eV, the mean ε₂, smoothed, has peaks of 9.6 at 3.6 eV, 7.8 at 5.2 eV, 8.9 at 6.3 eV and 0.56 at 8.6 eV.", "Sunlight (AM1.5G) offers 1.3 mA/cm² above the band gap of 3.11 eV, of which a film 500 nm thick on a mirror, with no reflection at its front, absorbs 0.6. With only the radiative loss of a perfect absorber with that gap, a film's efficiency would be 1.4%."]}, "run_times": {"this_property": ["HSE06 single point with band energies (18 atoms, 32 k-points, bands at 4 k-points): 19 s on 16 vCPUs (AMD EPYC).", "r²SCAN+rVV10 single point with independent-particle optics, 2 runs (18 atoms, 75 k-points): 26 s (1 k-point for the optics, 37 empty bands) and 3.1 min (67 empty bands) on 4 vCPUs (AMD EPYC).", "Together these used 19 vCPU-minutes."]}}